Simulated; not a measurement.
{"formula": "Cd2Zn2TeSe3", "space_group": "C2", "property": "band gap", "method": {"name": "HSE06, without phonons or spin–orbit coupling, but for the values that name the coupling", "program": "dft", "known_error": "In our tests on 150 semiconductors to which it gave 1 to 4 eV, HSE06 missed the measured gap by 0.3 eV on average, and was up to about 1 eV too narrow in ionic ones."}, "notes": ["The change that spin–orbit coupling makes to the gap is from HSE06 made self-consistent with it.", "In our tests on 16 gaps under 4 eV, HSE06 with the coupling was 0.2 eV narrower than measured on average, and it can be 1 eV narrower in an ionic crystal."], "values": {"band_gap_eV": 1.78, "gap_type": "direct", "valence_top_at": "Γ", "conduction_bottom_at": "Γ", "least_direct_gap_eV": 1.78, "band_gap_with_spin_orbit_eV": 1.61, "least_direct_gap_with_spin_orbit_eV": 1.61}, "structure": {"cell": {"a": 13.194, "b": 6.001, "c": 6.009, "beta": 116.52}, "sites": [["Cd", "4c", 0.1294, 0, 0.869], ["Zn", "4c", 0.1299, 0.5229, 0.3917], ["Te", "2a", 0, 0.2897, 0], ["Se", "2b", 0, 0.7364, 0.5], ["Se", "4c", 0.2499, 0.2645, 0.7224]], "relaxed_in": "r²SCAN+rVV10", "starting_structure": "a calculated one from the Open Quantum Materials Database"}, "ground_state": {"method": "r²SCAN+rVV10", "program": "dft", "energy_above_hull_meV_per_atom": 25, "band_gap_eV": 1.27, "band_gap_with_spin_orbit_eV": 1.13, "magnetic_order": "none"}, "run_times": {"this_property": ["HSE06 single point, 2 runs (8 atoms): 9 s (16 k-points) and 14 s (75 k-points) on 16 vCPUs (AMD EPYC).", "HSE06+SOC single point (8 atoms, 16 k-points): 45 s on 16 vCPUs (AMD EPYC).", "Together these used 18 vCPU-minutes."]}}